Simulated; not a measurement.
{"formula": "BaMn(PO4)ClF", "space_group": "P2_1/c", "property": "orbital make-up of the electronic states", "method": {"name": "r²SCAN+U (U = 1.7 eV on Mn), with Löwdin's projections of the states", "program": "our DFT code", "known_error": "In our tests on eleven compounds of Cr to Ni, VASP's U, which acts on other orbitals than our DFT code's, gave the d states 1 to 9 points more of the valence edge, in one made the lowest empty state another band's, and moved the d states' centre up by up to 0.4 eV and the anion's p down by up to 0.6 in the five where those were compared, while another choice of orbitals often changes a share by 10 to 60% of itself."}, "notes": ["Our DFT code projects the states on free atoms' orbitals, made orthogonal by Löwdin's method, and our own script averages over energy, so counts and shares are approximate.", "A shell's centre is the mean energy of the middle 80% of its filled states, over all its element's atoms, and its marks are the means around their 10% and 90% points. Its count includes its share of the bonds, so a formally empty shell has one too.", "What a shell has below the lowest energy that is counted, as in the 2s bands of N, O and F, is left out, so its count can be short.", "Energies are from the valence-band top, and states are counted down to −12 eV, or −17 for Ba 5p. A shell may have gaps between its marks, so its centre is a mean and needn't be a level. Weight in a distant band can pull a mark far out, and the centre too.", "The U lowers the filled states of the shell that it acts on and raises the empty ones, so these figures depend on its size.", "The shares of the highest filled and the lowest empty state are means over any states that are degenerate with them. Those within 0.3 eV can differ, since a flatter band nearby can outweigh that state.", "The rest of the states lies in shells that aren't named, such as most elements' outer s, or in no orbital, as between the atoms. Most metals' empty p shells aren't projected on, so their neighbours' counts and shares take in part of that weight.", "The empty d shell of Ba is projected on for the shares, and not for the counts.", "The d shell of Ba is wide enough to take in part of the neighbours' states, so its weight in the filled states can be too high.", "These states are calculated without spin–orbit coupling, which would split Ba 5p.", "The remaining notes are on the crystal's structure and ground state.", "In our tests on oxides, the gap in r²SCAN with a U missed measured ones by 0.5 eV on average, and was about as often too wide as too narrow.", "r²SCAN+U can choose the wrong magnetic order, or give one to a crystal that really has none."], "caution": "The crystal's structure or ground state is in some doubt; see the notes after the results.", "structure": {"cell": {"a": 7.305, "b": 8.597, "c": 8.937, "beta": 107.42}, "sites": [["Ba", "4e", 0.0423, 0.2301, 0.3847], ["Mn", "4e", 0.3878, 0.0013, 0.7256], ["P", "4e", 0.4486, 0.7485, 0.9884], ["O", "4e", 0.3153, 0.6544, 0.3555], ["O", "4e", 0.3181, 0.6534, 0.0606], ["O", "4e", 0.4113, 0.1507, 0.8871], ["O", "4e", 0.4171, 0.1454, 0.5717], ["Cl", "4e", 0.2321, 0.0332, 0.1724], ["F", "4e", 0.0936, 0.0697, 0.6555]], "relaxed_in": "r²SCAN+U (U = 1.7 eV on Mn)", "starting_structure": "a calculated one from the Materials Project"}, "values": {"filled_shells": {"Ba 5p": {"electrons_per_atom": 6.0, "centre_eV": -10.48, "lower_mark_eV": -10.6, "upper_mark_eV": -9.6}, "Mn 3d": {"electrons_per_atom": 4.9, "centre_eV": -3.66, "lower_mark_eV": -6.2, "upper_mark_eV": -1.0}, "P 3p": {"electrons_per_atom": 1.0, "centre_eV": -5.78, "lower_mark_eV": -7.1, "upper_mark_eV": -3.2}, "O 2p": {"electrons_per_atom": 5.1, "centre_eV": -3.57, "lower_mark_eV": -7.2, "upper_mark_eV": -1.1}, "Cl 3p": {"electrons_per_atom": 5.7, "centre_eV": -1.38, "lower_mark_eV": -2.8, "upper_mark_eV": -0.7}, "F 2p": {"electrons_per_atom": 5.8, "centre_eV": -2.82, "lower_mark_eV": -4.2, "upper_mark_eV": -1.9}}, "shares_within_0.3_eV_of_the_valence_band_top_percent": {"Cl 3p": 34, "Mn 3d": 33, "O 2p": 16, "F 2p": 12, "Ba 5d": 1, "the rest": 3}, "shares_within_0.3_eV_of_the_conduction_band_bottom_percent": {"Mn 3d": 64, "O 2p": 21, "P 3p": 3, "the rest": 11}, "shares_of_the_highest_filled_state_percent": {"Cl 3p": 35, "Mn 3d": 32, "O 2p": 17, "F 2p": 12, "Ba 5d": 1, "the rest": 3}, "shares_of_the_lowest_empty_state_percent": {"Mn 3d": 67, "O 2p": 17, "P 3p": 3, "the rest": 12}}, "ground_state": {"method": "r²SCAN+U", "program": "our DFT code", "energy_above_hull_meV_per_atom": 0, "magnetic_order": "antiferromagnetic"}, "notes_on_the_results": {"notes": ["The highest energy at which Ba 5p holds most of the states is −10.18 eV, and the next band begins 0.75 eV above that.", "The remaining notes are on the crystal's structure and ground state.", "The electrons with a U may settle in several states, and this is the lowest that a search found in this cell."]}, "run_times": {"this_property": ["Our DFT code, r²SCAN+U single point with density of states, 2 runs (36 atoms, 36 k-points, 392-point k-mesh for the density of states, spin-polarised): 10 to 13 min each on 16 vCPUs (AMD EPYC).", "Of these, the runs added for the analysis of the shells (methods run: r²SCAN+U) used 3.5 vCPU-hours.", "Of these, the runs added for the analysis of the band edges (methods run: r²SCAN+U) used 2.8 vCPU-hours.", "A calculation may also rest on runs that weren't added for it."]}}